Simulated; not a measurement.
{"property": "XPS core-level shifts at a defect", "host": "wurtzite AlN", "formula": "AlN", "space_group": "P6_3mc", "defect": "C on a site of N next to Li on a site of Al", "symbol": "C_N–Li_Al(-1)", "charge": -1, "series": ["Core-level shifts of C in wurtzite AlN", "Core-level shifts of Li in wurtzite AlN", "Core-level shifts of the host's atoms around a guest on a site of N next to Li on a site of Al in wurtzite AlN"], "method": "Every value is calculated by DFT, and not measured, in the plane-wave PAW program VASP 6.6.1. The cell has 160 sites, on a lattice from r²SCAN in our DFT code, with one mean-value k-point, a cutoff of 410 eV and the PAW files Al_GW, C, Li_GW and N. The start is the lowest state of this charge in an earlier search of many sites, shapes and spins, in r²SCAN and HSE06. Its relaxation is in the meta-GGA r²SCAN, as a closed shell. That state's bonds, charges and core levels are used to choose at most three atoms, within 5.5 Å of the defect. On that structure, r²SCAN, the screened hybrid HSE06 and the GGA PBEsol give each one's binding energy as the difference of two total energies (ΔSCF), without and with a whole core hole. Its electron leaves the cell, the valence electrons relax, and the atoms and the other core electrons are held. The hole has no spin, and there is no spin–orbit coupling. Such an energy holds a constant of the PAW file, so only its shift is given, from a reference in the same supercell. Our own code aligns each cell with the perfect one by its far atoms' core levels, and takes out the potential of a charged defect's images, as Kumagai and Oba's point charges (Phys. Rev. B 89, 195205) in the crystal's calculated static permittivity. Bader charges are from critic2, with the smooth valence density summed in the whole density's basins, so they can differ from all-electron ones. The warm-ups start from neutral atoms' density, which in a charged cell draws a harmless warning from VASP's mixer (BRMIX).", "definitions": "A positive shift is to a higher binding energy. It's that between two peaks of one sample, with one Fermi level, in the limit of few defects. A defect that moves the Fermi level also moves all the peaks together, which isn't counted. A charged defect's own potential is counted, with no screening by free carriers or by a nearby defect of the other sign. The initial-state part is from the Kohn–Sham core level in the ground state, and the screening part is the rest, which is negative where the electrons screen the hole better than at the reference. The final state is the one that an SCF with a closed shell reached, and there are no satellites, widths or intensities. Few atoms lie beside a dilute defect, so a shift doesn't show that its peak could be seen. A small v is a vacancy.", "lab_check": "This method missed its lab check, whose mark was a mean miss of 25%. On 36 shifts of a host's atom with one or two known bonds changed, r²SCAN's mean miss was 0.63 eV, or 56% of the measured shifts' mean size (59% in HSE06 and 52% in PBEsol). Of the 34 that were measured at 0.3 eV or more, it gave 33 the right sign and 1 almost no shift, but it gave the smaller shift of Si–H in silicon the wrong sign. All are lines of O, C, Si, Ge or As, so no metal's line was checked, and none was measured at a lone defect in a bulk crystal. They are of the same bond at a surface, at an interface or in a film, where its strain, screening and charge differ. Our shift was too large in 13 of the 14 where our defect was charged (mostly O–H), and too small in 15 of the 22 where it was neutral. On 6 shifts between two forms of a guest, mostly in heavily doped or implanted samples, r²SCAN's mean miss was 2.55 eV (89%), with every sign right. Most of that miss is from two shifts in SiO₂ between forms of opposite charge, which it made about 2.5 times too large.", "known_error": "In our tests in r²SCAN, a cell about twice as large moved 35 shifts at 16 charged defects by a mean 0.02 eV (1.5% of their mean size) and at most 0.08, and 12 shifts at 6 neutral ones by a mean 0.04 eV (6%) and at most 0.15, at a deep defect in silicon. A cutoff of 600 eV with harder PAW files for the light elements moved 20 shifts by a mean 0.01 eV (0.7%). Like atoms' core levels in the perfect cells differ by up to 0.04 eV, and mostly by under 0.01, so a shift of under 0.1 eV means little. Searching 61 defects again, with three times the random moves, found a lower state at 7 of their 183 stable charges (4%).", "notes": ["In our tests on a few gas molecules, the frozen core of this PAW file for Al put two Al 2p shifts a mean 0.15 eV (12%) off all-electron ΔSCF's in PySCF."], "lines": [{"line": "C 1s", "atom": "C1", "which": "the defect's own C", "neighbours_in_r²SCAN": "3 Al at 1.93 Å and 1 Li at 2.49 Å", "Bader_charge_in_r²SCAN_e": -1.87, "against": "the line of C_N(-1) in the same crystal", "note": "With the hole the lowest empty level lies only 0.11 eV in r²SCAN and 0.09 eV in PBEsol above the highest filled one, at this k-point, and the far atoms feel only part of the charge that they do of a hole in the perfect crystal (62% in r²SCAN and 60% in PBEsol). So some charge may have fallen towards that hole, or another final state may lie close by, and this shift is less sure.", "shift_eV": {"r²SCAN": 2.24, "HSE06": 2.85, "PBEsol": 1.92}, "agreement_between_methods": "The three methods agree on the sign. They span 0.93 eV, or 40% of their mean size.", "parts_in_r²SCAN_eV": {"initial_state": 3.11, "screening": -0.87}, "alignment_and_images_included_in_r²SCAN_eV": -0.07, "reference_sites_in_r²SCAN": [{"neighbours": "4 Al at 1.89 to 1.91 Å", "Bader_charge_e": -2.94}]}, {"line": "Li 1s", "atom": "Li2", "which": "the defect's own Li", "neighbours_in_r²SCAN": "3 N at 1.94 to 1.95 Å and 1 C at 2.49 Å", "Bader_charge_in_r²SCAN_e": 0.82, "against": "the line of Li_Al(-2) in the same crystal", "shift_eV": {"r²SCAN": 1.01, "HSE06": 1.03, "PBEsol": 0.96}, "agreement_between_methods": "The three methods agree on the sign. They span 0.07 eV, or 7% of their mean size.", "parts_in_r²SCAN_eV": {"initial_state": 1.08, "screening": -0.07}, "alignment_and_images_included_in_r²SCAN_eV": 0.42, "reference_sites_in_r²SCAN": [{"neighbours": "4 N at 2.02 to 2.06 Å", "Bader_charge_e": 0.83}]}, {"line": "Al 2p", "atom": "Al4", "which": "the Al whose bonds the defect changes most, or one of several such, which is on or near a site of its own, 1.9 Å from the nearest part of the defect", "neighbours_in_r²SCAN": "3 N at 1.87 to 1.93 Å and 1 C at 1.93 Å", "Bader_charge_in_r²SCAN_e": 2.37, "against": "the line of Al in the perfect crystal", "shift_eV": {"r²SCAN": -0.85, "HSE06": -0.73, "PBEsol": -0.88}, "agreement_between_methods": "The three methods agree on the sign. They span 0.15 eV, or 18% of their mean size.", "parts_in_r²SCAN_eV": {"initial_state": -0.7, "screening": -0.15}, "alignment_and_images_included_in_r²SCAN_eV": -0.48, "reference_sites_in_r²SCAN": [{"neighbours": "4 N at 1.89 to 1.90 Å", "Bader_charge_e": 2.4}]}], "structure_in_r²SCAN": {"shape": "One C lies on a 4-fold site of N, with 3 Al at 1.93 Å and 1 Li at 2.49 Å. One Li lies 0.35 Å from a 4-fold site of Al, with 3 N at 1.94 to 1.95 Å and 1 C at 2.49 Å. Those two atoms are 2.49 Å apart.", "largest_force_eV_per_Å": 0.02, "triplet_above_the_closed_shell_at_this_structure_and_k_point_eV": 0.43, "nearest_and_most_shifted_atoms": {"columns": "atom, x, y and z (Å from the defect's middle), Bader charge (e), and initial-state shift (eV; Al 2p, C 1s, Li 1s and N 1s) from its own site in the perfect crystal, or for one of the defect's own atoms from its reference", "rows": ["C1 0.000 0.000 1.244 -1.87 +3.11", "Li2 0.000 0.000 -1.244 +0.82 +1.08", "Al3 -1.644 0.953 1.563 +2.37 -0.69", "Al4 1.646 0.952 1.563 +2.37 -0.70", "Al5 0.001 -1.902 1.565 +2.37 -0.69", "N6 -1.668 0.967 -1.491 -2.31 -1.27", "N7 1.669 0.966 -1.492 -2.31 -1.27", "N8 0.000 -1.931 -1.492 -2.31 -1.27", "N9 0.001 0.001 -3.940 -2.40 -0.40", "Al10 0.001 -1.806 -3.341 +2.39 -0.61", "Al11 -1.563 0.905 -3.342 +2.39 -0.60", "Al12 1.564 0.905 -3.341 +2.39 -0.60", "Al13 0.000 0.000 4.059 +2.40 -0.15", "N14 1.564 0.904 3.491 -2.35 -0.13", "N15 -1.564 0.905 3.491 -2.35 -0.13", "N16 0.000 -1.809 3.492 -2.35 -0.13", "Al17 -3.105 0.009 -0.901 +2.40 -0.75", "Al18 3.106 0.008 -0.900 +2.40 -0.75", "Al19 -1.547 -2.697 -0.900 +2.40 -0.74", "Al20 1.548 -2.698 -0.899 +2.40 -0.75", "Al21 1.563 2.691 -0.901 +2.40 -0.74"]}, "references": {"C_N(-1)": "One C lies on a 4-fold site of N, with 4 Al at 1.89 to 1.91 Å.", "Li_Al(-2)": "One Li lies on a 4-fold site of Al, with 4 N at 2.02 to 2.06 Å."}, "primitive_cell_Å": ["3.1071 0.0000 0.0000", "-1.5536 2.6908 0.0000", "0.0000 0.0000 4.9789"], "supercell_matrix": [[-4, 0, 0], [1, -2, 2], [2, 5, 0]], "nearest_image_Å": 12.4}, "run_times": ["r²SCAN relaxation in VASP, with core levels and a triplet's single point, 3 runs (160 atoms): 406 to 578 s each on 16 vCPUs (AMD EPYC, Intel Xeon).", "r²SCAN relaxation of the perfect cell in VASP, with core levels (160 atoms): 205 s on 16 vCPUs (AMD EPYC).", "r²SCAN single point in VASP, and its Bader charges in critic2, 4 runs (160 atoms): 235 to 417 s each on 16 vCPUs (AMD EPYC).", "r²SCAN single points without a core hole and with each, in VASP, from a semilocal warm-up, 5 runs (160 atoms): 252 to 651 s each on 16 vCPUs (AMD EPYC).", "HSE06 single point without a core hole, in VASP, from a semilocal warm-up, 4 runs (160 atoms): 389 to 636 s each on 16 vCPUs (AMD EPYC, Intel Xeon).", "HSE06 single point with a core hole, in VASP, from a semilocal warm-up, 7 runs (160 atoms): 383 to 2,866 s each on 16 vCPUs (AMD EPYC, Intel Xeon).", "PBEsol single points without a core hole and with each, in VASP, from a semilocal warm-up, 5 runs (160 atoms): 89 to 341 s each on 16 vCPUs (AMD EPYC, Intel Xeon).", "PBEsol single point without a core hole, in VASP, from a semilocal warm-up (160 atoms): 59 s on 16 vCPUs (Intel Xeon)."]}